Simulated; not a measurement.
{"formula": "K2MgHf2Se6", "space_group": "C2/m", "property": "spin–orbit splittings at the band edges", "method": {"name": "r²SCAN with spin–orbit coupling", "program": "dft", "known_error": "In our tests on 11 semiconductors with no atom heavier than tellurium, r²SCAN's split-off energies were typically 5% under the measured ones (in Carrier and Wei, arXiv:cond-mat/0403409), while its gaps are usually too narrow, and its spin splittings have had only one test against measurement (Sakano et al., arXiv:1205.3005)."}, "notes": ["The bands, and so the gap, were made self-consistent with spin–orbit coupling, with no atom moved.", "The crystal has an inversion, which with time reversal keeps every level twofold, so no band's spins are split.", "Coordinates of k are in the reciprocal axes of the conventional cell.", "The remaining notes are on the crystal's structure and ground state.", "The gap in r²SCAN+rVV10 is typically 20 to 30% too narrow, by our tests.", "With spin–orbit coupling a gap in r²SCAN+rVV10 is usually too narrow, so it needn't be nearer the real one than the gap without."], "caution": "Some of these results are doubtful; see the notes after them.", "structure": {"cell": {"a": 6.705, "b": 11.631, "c": 8.008, "beta": 105.83}, "sites": [["K", "4g", 0, 0.1638, 0], ["Mg", "2c", 0, 0, 0.5], ["Hf", "4h", 0, 0.333, 0.5], ["Se", "4i", 0.2799, 0, 0.3034], ["Se", "8j", 0.2349, 0.1699, 0.696]], "relaxed_in": "r²SCAN+rVV10", "starting_structure": "a calculated one from the Alexandria database"}, "values": {"r²SCAN_gap_without_the_coupling_eV": 1.7, "r²SCAN_gap_with_the_coupling_eV": 1.54, "valence_top_at": "Γ", "conduction_bottom_at": "zone-boundary point k = (0, 1, 0)", "valence_spin_splitting_meV": 0, "valence_spin_splitting_coefficient_α_eV_Å": 0, "conduction_spin_splitting_meV": 0, "conduction_spin_splitting_coefficient_α_eV_Å": 0}, "ground_state": {"method": "r²SCAN+rVV10", "program": "dft", "energy_above_hull_meV_per_atom": 0, "magnetic_order": "none"}, "notes_on_the_results": {"notes": ["Without the coupling, the valence edge at Γ has three levels within 730 meV. With it, the second pair of levels there lies 269 meV lower than the first, and the third 971 meV lower. The closest fit to one threefold level has a split-off energy of 486 meV. That doesn't count as a value, since levels so far apart may be unrelated, and fit by chance.", "Without the coupling, the conduction edge isn't a threefold level that lies clear of the other bands, so it gets no split-off energy."]}, "run_times": {"this_property": ["r²SCAN single point (11 atoms, 30 k-points): 9 s on 4 vCPUs (Intel Xeon).", "r²SCAN single point (11 atoms, 180 k-points): 9 s on 16 vCPUs (AMD EPYC).", "r²SCAN single point with band energies (11 atoms, 30 k-points, bands at 76 k-points): 8 s on 16 vCPUs (AMD EPYC).", "r²SCAN single point with band energies, 2 runs (11 atoms, 30 k-points): 18 s (bands at 17 k-points) and 25 s (bands at 36 k-points) on 4 vCPUs (Intel Xeon).", "r²SCAN+SOC single point with band energies (11 atoms, 30 k-points, with a search for the band edges over many further k-points): 15 s on 16 vCPUs (AMD EPYC).", "Together these used 12 vCPU-minutes."]}}